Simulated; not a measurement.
{"formula": "AgCo2GaF8", "space_group": "C2/m", "property": "magnetic ordering temperature, exchange couplings and magnons", "method": {"name": "r²SCAN+U (U = 2.3 eV on Co) fit to collinear orders' energies, with a classical Monte Carlo", "program": "The DFT code and UppASD 6.0.2", "known_error": "On oxides and fluorides with a U it was mostly too low, and came within a quarter of the measured ordering temperature for 7 of 9 in our first test but only 1 of 11 in a second, where it gave 0.1 to 2 times the measured one, and it was far too high for a ferromagnetic iodide."}, "notes": ["These values belong to the calculated collinear order, which may well not be the real one, and another order would have others.", "The couplings are from the energies of collinear orders, with the relaxed crystal held. 16 runs were made, in cells of up to 24 atoms. The k-meshes have 32 to 64 points.", "The model leaves out anisotropy, which can hold a collinear order against a small gain.", "The Curie–Weiss temperature is much rougher than an ordering temperature, and can have the wrong sign where couplings compete.", "A coupling's neighbours are the number of such pairs that an atom of its first site has, on average.", "With the same couplings, quantum spins S would have mean-field and Curie–Weiss temperatures (S + 1)/S times as large as these classical ones.", "With a U the couplings and magnons may still be too strong. Classical spins order too low, which can hide that in the temperature.", "The remaining notes are on the crystal's structure and ground state.", "In our tests on five chlorides and bromides, the gap in r²SCAN with a U was up to 1.5 eV too narrow. We have tested no fluoride, whose gap may be several eV too narrow.", "r²SCAN+U can choose the wrong magnetic order, or give one to a crystal that really has none.", "With a U, an order of the d orbitals can distort a crystal far more than it really does."], "caution": "Some of these results are doubtful; see the notes after them.", "values": {"neel_temperature_K": null, "mean_field_temperature_K": null, "curie_weiss_temperature_K": -21, "model_keeps_the_order": false, "magnon_bandwidth_meV": null, "mean_spins_with_what_they_induce_μB": {"Co": 3.0}, "chief_couplings": [{"pair": "Co–Co", "distance_Å": 3.29, "neighbours": 1, "spins": "opposed", "J_meV": -0.77}, {"pair": "Co–Co", "distance_Å": 3.32, "neighbours": 1, "spins": "opposed", "J_meV": -3.32}, {"pair": "Co–Co", "distance_Å": 4.78, "neighbours": 4, "spins": "parallel", "J_meV": -0.02}, {"pair": "Co–Co", "distance_Å": 5.8, "neighbours": 2, "spins": "opposed", "J_meV": -0.3}, {"pair": "Co–Co", "distance_Å": 5.8, "neighbours": 2, "spins": "opposed", "J_meV": -0.04}, {"pair": "Co–Co", "distance_Å": 6.61, "neighbours": 2, "spins": "parallel", "J_meV": -0.02}, {"pair": "Co–Co", "distance_Å": 6.67, "neighbours": 2, "spins": "parallel", "J_meV": -0.21}]}, "structure": {"cell": {"a": 6.673, "b": 6.845, "c": 6.606, "beta": 90.35}, "sites": [["Ag", "2a", 0, 0, 0], ["Co", "4i", 0.4992, 0, 0.2511], ["Ga", "2c", 0, 0, 0.5], ["F", "4g", 0, 0.3266, 0], ["F", "4h", 0, 0.2864, 0.5], ["F", "4i", 0.2021, 0, 0.6989], ["F", "4i", 0.2027, 0, 0.3039]], "relaxed_in": "r²SCAN+U (U = 2.3 eV on Co)", "starting_structure": "a calculated one from the Alexandria database"}, "ground_state": {"method": "r²SCAN+U", "program": "dft", "energy_above_hull_meV_per_atom": 75, "magnetic_order": "antiferromagnetic"}, "notes_on_the_results": {"notes": ["They are fitted to E = −Σ J e·e over pairs of unit vectors, so a positive J favours parallel spins. There are 7 couplings, out to 6.7 Å, which take in those of longer bonds. The fit has no separate term for 2 bonds within that reach, the shortest at 5.81 Å, so their couplings are either missing or taken in by others. The fit misses the energies by 0.02 meV per spin, where those energies span 4.9 meV per spin. One of the orders lies 0.12 meV per spin below the calculated order.", "All of one atom's couplings add up to: Co +4.21 meV. In such a sum each counts as positive where it favours this order. In the model, parallel spins lie 4.8 meV per spin above this order, with the structure held.", "Cooled in UppASD, the model ends in a spiral or canted state, 0.26 meV per spin below this order. That gain is 10.8% of the cooled state's energy. In that state the Co–Co pairs at 5.80 Å that are opposed in this order have a mean cosine of −0.49, and the Co–Co pairs at 6.67 Å that are parallel in this order have a mean cosine of −0.90.", "In a classical Monte Carlo (UppASD) the cooled state orders at 6.0 K, against 18 K in mean field. Since that state isn't the collinear order that was calculated, neither of its temperatures is given as a value.", "The remaining notes are on the crystal's structure and ground state.", "The crystal's structure is within 0.1 Å of space group Cmmm.", "The crystal's relaxation began in space group Cmmm with 12 atoms in the primitive cell, and didn't keep that symmetry."]}, "run_times": {"this_property": ["r²SCAN+U single point, 8 runs (spin-polarised): from 22 s (12 atoms, 64 k-points) to 42 s (24 atoms, 32 k-points) on 4 vCPUs (AMD EPYC), summing to 4.4 min.", "r²SCAN+U single point, 8 runs (24 atoms, spin-polarised): from 14 s to 21 s (both of those: 36 k-points) on 16 vCPUs (AMD EPYC), summing to 2.2 min.", "UppASD, classical Heisenberg Monte Carlo temperature scan with the model's ground state (2 spins and 14 couplings per cell, supercells of some thousands of spins): 79 s on 16 vCPUs (AMD EPYC).", "Together these used 75 vCPU-minutes."]}}